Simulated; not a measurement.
{"formula": "YBi(PO4)2", "space_group": "I-4m2", "property": "point defect", "of": {"defect": "O vacancy", "site": ["O", "8i", 0.3247, 0, 0.0966]}, "method": {"name": "DD-RSH-CAM supercell at one k-point, with the atoms held where r²SCAN left them after a search in PBEsol, and corrected for its size", "program": "VASP 6.6.1, with our DFT code for the band gap and the permittivities, and pydefect 0.10.1 for the correction", "known_error": "Seven anion vacancies' levels were 0.2 eV from measured ones on average."}, "notes": ["VASP then ran DD-RSH-CAM on seven of the defect's structures and on the perfect cell, with the atoms held. Those are the states that were stable in r²SCAN or might become so, and the hybrid hasn't tested any other charge. The valence-band top is the perfect cell's highest level, moved by r²SCAN's step from its k-point to the true top, and the gap of 7.7 eV is DD-RSH-CAM's by our DFT code. These values leave out spin–orbit coupling, which narrows the ground state's gap by 1.26 eV. DD-RSH-CAM's share of exact exchange falls from 100% at short range to 28% at long range, which is the inverse of the crystal's electronic permittivity, and is half way between at 0.3 Å.", "Only the nearest neighbours are listed, so longer bonds may be left out.", "The remaining notes are on the crystal's structure and ground state.", "With spin–orbit coupling a gap in r²SCAN is usually too narrow, so it needn't be nearer the real one than the gap without."], "caution": "Some of these results are doubtful; see the notes after them.", "structure": {"cell": {"a": 7.015, "c": 6.11}, "sites": [["Y", "2a", 0, 0, 0], ["Bi", "2c", 0, 0.5, 0.25], ["P", "2b", 0, 0, 0.5], ["P", "2d", 0, 0.5, 0.75], ["O", "8i", 0.1696, 0, 0.6606], ["O", "8i", 0.3247, 0, 0.0966]], "relaxed_in": "r²SCAN", "starting_structure": "a calculated one, made by putting other elements into a structure from the Materials Project or the Crystallography Open Database and relaxing it with the learned potential PET-OMat"}, "values": {"host_band_gap_eV": 7.66, "stable_charges": [2, 0, -1, -2], "further_charges_may_be_stable": true, "transition_levels": [{"charges": "+2/0", "above_valence_band_eV": 4.09, "below_conduction_band_eV": 3.57}, {"charges": "0/-1", "above_valence_band_eV": 5.8, "below_conduction_band_eV": 1.86}, {"charges": "-1/-2", "above_valence_band_eV": 6.21, "below_conduction_band_eV": 1.45}]}, "ground_state": {"method": "r²SCAN", "program": "our DFT code", "energy_above_hull_meV_per_atom": 22, "magnetic_order": "none"}, "notes_on_the_results": {"notes": ["Charges from +2 to −4 were calculated, in a supercell of 72 atoms whose images lie 9.9 Å apart. There, at one mean-value k-point, away from Γ, VASP relaxed 15 defect structures with PBEsol, and then, with r²SCAN, the best at each charge that the defect held. A relaxation stops, often at its first step in the second functional, once it is predicted to gain under 4 meV more in the first or 8 meV in the second, and that gain is counted. One that runs out of steps may have up to 50 meV left. The size correction (after Kumagai and Oba) uses a static permittivity of 13.4 to 16.6 by axis. Of two sites it is on the one that is lowest at a charge of +2, by 0.28 eV in PBEsol. Its other charges were started only there, and on another site its levels may differ.", "The study in r²SCAN has these doubts. A charge more negative than −2 would be unusual for this defect, and isn't counted. Whether a charge more negative than −2 is stable isn't known, since that turns on an energy that this method can't give. The hybrid ran only on its structures, so a level beside a charge of −3 isn't settled here either.", "As the Fermi level rises through the gap, the defect's charge seems to go from +2 to 0, then −1, then −2, then −3, then −4. (+2/0) lies 4.09 eV above the valence-band top and 3.57 eV below the conduction-band bottom. It takes more than one electron at once (negative U), and there the charge +1 lies 0.79 eV higher. (0/−1) lies 5.80 eV above the valence-band top and 1.86 eV below the conduction-band bottom. (−1/−2) lies 6.21 eV above the valence-band top and 1.45 eV below the conduction-band bottom. (−2/−3) isn't settled, and came out 7.17 eV above the valence-band top and 0.48 eV below the conduction-band bottom. (−3/−4) isn't settled, and came out 7.36 eV above the valence-band top and 0.30 eV below the conduction-band bottom.", "Counting from the valence-band top, the study from r²SCAN's energies, in HSE06's gap of 6.2 eV, has (+2/0) at 2.71 eV; (0/−1) at 5.00 eV; (−1/−2) at 5.39 eV; (−2/−3) at 6.08 eV; (−3/−4) at 6.13 eV. That puts (+2/0) 3.53 eV, (0/−1) 1.24 eV, (−1/−2) 0.86 eV, (−2/−3) 0.17 eV and (−3/−4) 0.11 eV below HSE06's conduction-band bottom. Not all of that study's levels are settled.", "At a charge of +2, one P atom nearby moves 1.0 Å away from the site, and then has 4 O at 1.51 to 1.67 Å. At a charge of 0, its nearest P (at first 1.55 Å away) moves about 0.1 Å inwards. At a charge of −1, with one unpaired electron and 60% of the atoms' spin on one Bi, its nearest P (at first 1.55 Å away) moves by under 0.05 Å on average. At a charge of −2, its nearest P (at first 1.55 Å away) moves about 0.05 Å outwards. At a charge of −3, with one unpaired electron and 71% of the atoms' spin on one Bi and one Y, its nearest P (at first 1.55 Å away) moves about 0.25 Å inwards.", "At a charge of −3, DD-RSH-CAM leaves a force of 1.8 eV/Å, net of any in the perfect cell, on an atom, so that state might gain up to some tenths of an eV by relaxing.", "That near the conduction-band bottom, and at so high a charge, (−3/−4) may not lie in the gap at all, given the error of the correction for the cell's size. At a charge of −3 or −4 the defect has more electrons than its kind usually holds. The extra electrons may be trapped on the host's atoms beside it, and no run shows whether they would be lower if trapped far away.", "In the study in r²SCAN, the last electron at a charge of −2 is bound hardly more deeply, if at all, than one that traps itself in the perfect crystal, which gains 0.95 eV with its self-interaction avoided. So it may belong or pass to the host, and that charge may not be stable. In our tests on nine oxides of Zn, Cd or main-group metals, DD-RSH-CAM's gap was always wider than the measured one, by 0.7 eV on average. So this gap may be too wide, and levels may lie nearer one edge or both than is given.", "The remaining notes are on the crystal's structure and ground state.", "Without spin–orbit coupling, a wide gap in r²SCAN of an oxide of Bi is typically within about 10% of the measured edge of absorption."]}, "run_times": {"this_property": ["Our DFT code, r²SCAN DFPT permittivity and Born charges with their ground state (12 atoms, 4×4×4 k-mesh, further k-points of its own for the field's response): 25 s on 4 vCPUs (AMD EPYC).", "Our DFT code, RPA@r²SCAN dielectric matrix at one q-point with its ground state (12 atoms, 4 k-points, 627 empty bands, 150 eV screening cutoff): 8 s on 16 vCPUs (AMD EPYC).", "Our DFT code, DD-RSH-CAM single point (12 atoms, 32 k-points): 19 s on 16 vCPUs (Intel Xeon).", "Our DFT code, DD-RSH-CAM's screened stand-in single point with band energies (12 atoms, 32 k-points, bands at 2 k-points): 32 s on 16 vCPUs (Intel Xeon).", "Our DFT code, r²SCAN single point (12 atoms, 4×4×4 k-mesh): 8 s on 4 vCPUs (AMD EPYC).", "Our DFT code, HSE06 single point with band energies (12 atoms, 32 k-points, bands at 2 k-points): 12 s on 16 vCPUs (AMD EPYC).", "Our DFT code, r²SCAN single point with band energies (12 atoms, 5×5×5 k-mesh, bands at 4 k-points): 9 s on 4 vCPUs (Intel Xeon).", "Our DFT code, r²SCAN DFPT Γ-point phonons, permittivity and Born charges with their ground state (12 atoms, 4×4×4 k-mesh, further k-points of its own for the field's response): 21 s on 16 vCPUs (AMD EPYC).", "pydefect, finite-size charge corrections, 25 runs: 1 to 3 s each on 4 vCPUs, summing to 58 s.", "Its runs, timed or not, include those on the perfect crystal, and the semilocal search for the defect's structures."]}}